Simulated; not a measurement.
{"formula": "Au2HfAl", "space_group": "Fm-3m", "property": "relaxed structure and ground state", "method": {"name": "LDA", "program": "dft", "in_general": "The crystal is relaxed with density functional theory in a plane-wave PAW code, using LDA, the local density approximation, with spin. DFT starts from a learned potential's guess (PET-MAD or PET-OMat) where that lies near the starting structure, and from the starting structure too where the guess goes far. A few collinear magnetic orders are tried wherever a moment survives, and the relaxation keeps the starting symmetry unless such an order lowers it. All this is at 0 K, for perfectly ordered crystals, without zero-point energy, spin–orbit coupling, a Hubbard U or long-range dispersion forces.", "caveats": ["Its PAW files were made for PBE, and in tests two programs' LDA formation energies typically differed by 0.01 eV per atom, and by 0.02 in oxides."]}, "values": {"volume_Å3_per_atom": 17.07, "density_g_per_cm3": 14.58, "formation_energy_eV_per_atom": -0.556, "band_gap_eV": 0.0, "magnetic_order": "none"}, "structure": {"cell": {"a": 6.488}, "sites": [["Au", "8c", 0.25, 0.25, 0.25], ["Hf", "4a", 0, 0, 0], ["Al", "4b", 0.5, 0.5, 0.5]], "relaxed_in": "LDA", "starting_structure": "a calculated one from the Materials Project", "before_relaxation": {"space_group": "Fm-3m", "cell": {"a": 6.624}, "sites": [["Au", "8c", 0.25, 0.25, 0.25], ["Hf", "4a", 0, 0, 0], ["Al", "4b", 0.5, 0.5, 0.5]]}}, "notes_on_the_results": {"notes": ["Relaxed Au₂HfAl: space group Fm-3m, 4 atoms in the primitive cell, 17.07 Å³ per atom, 14.58 g/cm³", "Neighbours: Au has 4 Al at 2.81 Å, 4 Hf at 2.81 Å and 6 Au at 3.24 Å. Hf has 8 Au at 2.81 Å and 6 Al at 3.24 Å. Al has 8 Au at 2.81 Å and 6 Hf at 3.24 Å.", "Formation energy: −0.556 eV per atom, from fcc Au (space group Fm-3m), hcp Hf (space group P6_3/mmc) and fcc Al (space group Fm-3m).", "Magnetism: no moments. No lower state came from starting with parallel spins.", "Band gap (LDA): none, so it is a metal. The density of states at the Fermi level, averaged over about 0.1 eV, is 0.28 per eV per atom."]}, "run_times": {"this_calculation": ["LDA single point, 4 runs (4 atoms): from 3 s (5×5×5 k-mesh, spin-polarised) to 3 s (8×8×8 k-mesh, spin-polarised, light settings) on 4 vCPUs (AMD EPYC), summing to 12 s.", "LDA relaxation, 2 runs (4 atoms): 3 s (8×8×8 k-mesh, 2 steps) and 6 s (15×15×15 k-mesh, 4 steps) on 4 vCPUs (AMD EPYC).", "LDA single point with band energies (4 atoms, 9×9×9 k-mesh, bands at 108 k-points): 8 s on 4 vCPUs (AMD EPYC).", "Together these used 1.9 vCPU-minutes."]}}